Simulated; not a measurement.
{"subject": "Segregation of P in place of Co to the Σ5 (310)[001] symmetric tilt boundary of CoSi2 (fluorite)", "series": ["Guests in place of Co at the Σ5 (310)[001] symmetric tilt boundary of CoSi2 (fluorite), in which the guest changes", "P in place of Co at the grain boundaries of CoSi2 (fluorite), in which the boundary changes"], "method": "Plane-wave PAW r²SCAN, at a cutoff of 510 eV, with no spin–orbit coupling, zero-point energy or entropy. The periodic cell has 174 sites and one guest for every 0.89 nm² of the boundary, 8.4 Å from its images. Its size is fixed, and its second boundary, whose atoms are held, is 12.4 Å away. The learned potential PET-MAD proposed forms at the boundary from 78 starts. r²SCAN relaxed 7 of those forms, mostly the likeliest to be lowest. The perfect crystal, in a cell of 96 sites, was searched likewise. Throughout, the perfect crystal included, the guest replaces one Co atom. It may prefer another sort of site, which isn't compared here. A guest beside a vacancy wasn't tried, and a large one may lie lower there. Relaxations ran to 0.015 eV/Å, looser than the program's default, on 4 k-points with a Gaussian smearing of 0.25 eV. Each energy is a single point on 26 k-points, at a smearing of 0.15 eV, with a search for lower electronic states, extrapolated to no smearing. In those the program solves a few k-points and interpolates to the rest, which isn't its default, and the search's trials take a coarser mesh. The other cells' meshes are about as dense. The other methods are such single points on r²SCAN's lowest structures, scaled to their own volume of CoSi2: PBEsol (390 eV, lengths × 0.9993) and RPBE (390 eV, lengths × 1.0144). Neighbours are an element's atoms up to 1.25 times as far as its nearest. A segregation energy is a form's energy less that of the guest's lowest form in the perfect crystal, so a negative one means that the boundary binds it. Whether the guest would dissolve or precipitate isn't tested.", "known_errors": "In our tests on 6 cases in conducting compounds, twice the area moved the lowest segregation energy by 0.03 eV on average (3% of the mean size, and at most 0.05 eV), and the change in the work of separation by 0.02 eV on average (2% of the mean size, and at most 0.03 eV). Harder searches on other potentials found a form over 0.05 eV lower, in the bulk or at the boundary, in 1 of 20 random cases, and on the faces in 1 of 20. The wider cells were of NiAl, RuAl and TiN, the searches were in those, ZrN and TaN, and neither had a silicide or an antisite. ", "lab_check": "Too few measurements could be compared to pass or fail our segregation energies in conducting compounds. Against the only one, a loosely measured free energy in NiAl, r²SCAN bound the guest too strongly, by 438% of the measured size.", "clean_boundary": {"method": "r²SCAN", "crystal": "fluorite", "sigma": 5, "disorientation_deg": 36.87, "energy_J_m2": 1.29, "excess_volume_A": 0.22, "work_of_separation_J_m2": 3.41, "roomiest_hole_radius_A": 2.49, "roomiest_hole_radius_in_the_bulk_A": 2.3, "repeat_in_coincidence_cells": 2, "found_by": "A search of 6,984 trials on interatomic potentials, ranked by the learned PET-MAD, varied the grains' slide, the boundary's number of atoms and its repeat, at the crystal's composition. r²SCAN relaxed the lowest candidates, and this is the lowest of those that ended soundly, or the simplest that ties with it. Another form lies within 3% of its energy."}, "in_the_perfect_crystal": [{"form": "in place of Co", "r²SCAN": {"site_without_the_guest": {"neighbours": "8 Si at a mean 2.30 Å", "Voronoi_volume_A3": 10.6}, "guest_to_neighbours_A": {"Si": [2.45, 2.45, 2.46, 2.46, 2.46, 2.46, 2.46, 2.46]}, "guest_Voronoi_volume_A3": 12.8, "largest_move_of_the_host_A": 0.15, "guest_Bader_charge_e": -1.69}}], "at_the_boundary": [{"form": "in place of Co, 0.2 Å from the plane", "such_places_per_nm2": 1.12, "r²SCAN": {"site_without_the_guest": {"neighbours": "6 Si at a mean 2.44 Å and 4 Co at a mean 2.58 Å", "Voronoi_volume_A3": 12.4}, "guest_to_neighbours_A": {"Co": [2.25, 2.33, 2.42], "Si": [2.38, 2.43, 2.51, 2.7, 2.71, 2.86]}, "guest_Voronoi_volume_A3": 13.6, "largest_move_of_the_host_A": 0.38, "guest_Bader_charge_e": -0.74, "segregation_energy_eV": -0.59}}, {"form": "in place of Co, 2.0 Å from the plane", "such_places_per_nm2": 1.12, "r²SCAN": {"site_without_the_guest": {"neighbours": "7 Si at a mean 2.30 Å and 2 Co at a mean 2.76 Å", "Voronoi_volume_A3": 10.9}, "guest_to_neighbours_A": {"Co": [2.19], "Si": [2.33, 2.41, 2.41, 2.43, 2.43, 2.59, 2.65]}, "guest_Voronoi_volume_A3": 12.4, "largest_move_of_the_host_A": 0.3, "guest_Bader_charge_e": -1.48, "segregation_energy_eV": -0.34}}, {"form": "in place of Co, 2.0 Å from the plane", "such_places_per_nm2": 1.12, "r²SCAN": {"site_without_the_guest": {"neighbours": "7 Si at a mean 2.29 Å and 1 Co at a mean 2.61 Å", "Voronoi_volume_A3": 10.9}, "guest_to_neighbours_A": {"Co": [2.22], "Si": [2.36, 2.37, 2.44, 2.49, 2.53, 2.56, 2.68]}, "guest_Voronoi_volume_A3": 12.9, "largest_move_of_the_host_A": 0.4, "guest_Bader_charge_e": -1.33, "segregation_energy_eV": 0.1}}, {"form": "in place of Co, 2.0 Å from the plane", "such_places_per_nm2": 1.12, "r²SCAN": {"site_without_the_guest": {"neighbours": "8 Si at a mean 2.35 Å and 3 Co at a mean 3.41 Å", "Voronoi_volume_A3": 11.2}, "guest_to_neighbours_A": {"Si": [2.35, 2.43, 2.45, 2.45, 2.46, 2.49, 2.65]}, "guest_Voronoi_volume_A3": 13.9, "largest_move_of_the_host_A": 0.62, "guest_Bader_charge_e": -1.5, "segregation_energy_eV": 0.16}}, {"form": "in place of Co, 1.3 Å from the plane", "such_places_per_nm2": 1.12, "r²SCAN": {"site_without_the_guest": {"neighbours": "7 Si at a mean 2.31 Å and 1 Co at a mean 2.64 Å", "Voronoi_volume_A3": 11.1}, "guest_off_that_site_A": 0.74, "guest_to_neighbours_A": {"Si": [2.23, 2.24, 2.25, 2.46, 2.49]}, "guest_Voronoi_volume_A3": 15.1, "largest_move_of_the_host_A": 0.49, "guest_Bader_charge_e": -1.76, "segregation_energy_eV": 0.22}}, {"form": "in place of Co, 0.6 Å from the plane (the roomiest site)", "such_places_per_nm2": 1.12, "r²SCAN": {"site_without_the_guest": {"neighbours": "6 Si at a mean 2.31 Å and 3 Co at a mean 2.86 Å", "Voronoi_volume_A3": 12.8}, "guest_off_that_site_A": 0.76, "guest_to_neighbours_A": {"Si": [2.24, 2.25, 2.39, 2.6], "Co": [2.26, 2.38]}, "guest_Voronoi_volume_A3": 13.7, "largest_move_of_the_host_A": 0.58, "guest_Bader_charge_e": -1.31, "segregation_energy_eV": 0.4}}, {"form": "in place of Co, 2.8 Å from the plane (the tightest site)", "such_places_per_nm2": 1.12, "r²SCAN": {"site_without_the_guest": {"neighbours": "8 Si at a mean 2.30 Å", "Voronoi_volume_A3": 10.5}, "guest_to_neighbours_A": {"Si": [2.39, 2.4, 2.4, 2.47, 2.5, 2.52, 2.52, 2.53]}, "guest_Voronoi_volume_A3": 13.0, "largest_move_of_the_host_A": 0.25, "guest_Bader_charge_e": -1.65, "segregation_energy_eV": 0.99}}], "lowest_form": {"segregation_energy_eV": {"r²SCAN": -0.59, "PBEsol": -0.57, "RPBE": -0.48}, "agreement": "The methods agree on the sign. In r²SCAN, PBEsol and RPBE the boundary binds the guest. They span 0.11 eV, or 19% of the largest."}, "cohesion": {"method": "The cell is parted at a weak cut, though not the weakest, by 13 Å of vacuum, with a dipole correction, and relaxed. The change in the work of separation is the guest's energy on the faces less that in its lowest form at the boundary (Rice and Wang's measure), so a positive one strengthens it and a negative one embrittles it. This is ideal brittle parting, with no plasticity, and it matters only as far as the guest gathers there. r²SCAN relaxed 4 of the potential's forms on the faces.", "lab_check": "Too few measurements could be compared to pass or fail our changes to cohesion in conducting compounds. r²SCAN had the right sign for 0 of 2 guests that mechanical tests find to strengthen NiAl's boundaries, or for 2 of 2 with the guest left where the cut finds it. No other compound was checked.", "doubts": ["Some of these results are doubtful; see the notes after them."], "with_the_guest_in_its_lowest_form_on_or_just_under_either_face": {"form": "in place of Co, in the outermost plane of a face that ends in Co and Si", "r²SCAN": {"site_without_the_guest": {"neighbours": "4 Si at a mean 2.26 Å"}, "guest_to_neighbours_A": {"Si": [2.34, 2.35, 2.46, 2.48]}, "largest_move_of_the_host_A": 0.14, "guest_Bader_charge_e": -1.16, "change_in_work_function_eV": 0.21, "segregation_energy_eV": -2.93}, "change_in_work_of_separation_eV_per_guest": {"r²SCAN": -2.34, "PBEsol": -2.25, "RPBE": -2.16}, "at_this_coverage": {"r²SCAN": {"J_m2": -0.42, "percent_of_the_clean_work": -12.3}}, "agreement": "The methods agree on the sign. In r²SCAN, PBEsol and RPBE it lowers the work of this parting, which may not be the easiest. They span 0.18 eV, or 8% of the largest."}, "with_the_guest_left_where_that_cut_finds_it": {"form": "0.3 Å beyond the outermost plane of a face that ends in Co and Si, with one Co site left empty on the other face", "r²SCAN": {"site_without_the_guest": {"neighbours": "6 Si at a mean 2.48 Å and 2 Co at a mean 2.45 Å"}, "guest_to_neighbours_A": {"Co": [2.11, 2.12], "Si": [2.35]}, "largest_move_of_the_host_A": 0.21, "guest_Bader_charge_e": -0.46, "change_in_work_function_eV": 0.29, "segregation_energy_eV": -2.13}, "change_in_work_of_separation_eV_per_guest": {"r²SCAN": -1.54, "PBEsol": -1.44, "RPBE": -1.49}, "at_this_coverage": {"r²SCAN": {"J_m2": -0.28, "percent_of_the_clean_work": -8.1}}, "agreement": "The methods agree on the sign. In r²SCAN, PBEsol and RPBE it lowers the work of this parting, which isn't the easiest. They span 0.10 eV, or 6% of the largest."}, "notes_on_the_results": {"doubts": ["In r²SCAN and RPBE, on the faces, the cell without the guest is magnetic, which may be an artefact.", "So its faces are metastable, and the value of a guest that disturbs them is unsure by up to about 0.6 eV."]}}, "structure": {"about": "The lowest form at the boundary, relaxed in r²SCAN, in Å, from the guest outwards. The boundary is normal to z.", "cell": [[10.631, 0.0, 0.0], [0.0, 8.405, 0.0], [0.0, 0.0, 24.816]], "atoms": "P 0.00 0.00 0.00; Co 1.40 0.50 -1.69; Co -1.32 -1.74 -0.79; Si 2.19 -0.88 0.29; Co 1.17 0.18 2.12; Si 0.04 2.23 -0.97; Si 0.02 2.03 1.48; Si 0.48 -2.63 0.37; Si -2.71 -0.08 0.03; Si -0.02 -1.13 -2.62; Co -1.38 -2.25 1.62; Si 2.64 1.82 1.42; Si -0.02 -1.50 3.24; Si 2.59 2.34 -1.02; Si 0.00 1.36 -3.41; Si -2.78 2.23 -0.96; Si -2.76 2.01 1.46; Co 1.29 3.63 0.37; Si -2.70 -1.11 -2.58; Si 2.64 -1.15 -2.64; Co 3.93 0.73 -0.15; Si -0.04 -3.64 -1.74; Si -0.06 1.02 3.95; Si -3.19 -2.60 0.34; Co -1.36 3.05 -2.47; Si 2.56 -1.48 3.04; Co -1.37 2.72 3.04; Co 3.94 -1.82 -0.86; Co -1.37 -0.29 -4.23; Co -3.92 0.17 2.14; Si -2.72 -1.50 3.25; Co -4.14 0.52 -1.71; Si 2.64 1.38 -3.45; Si -2.74 1.37 -3.42; Si -0.06 -3.96 2.34; Co 1.29 -2.86 -3.38; Si 2.54 0.99 3.90; Si 2.65 -3.60 -1.64; Si -2.67 -3.65 -1.73; Si 3.96 -2.53 1.23; Si -2.68 1.02 3.96; Si -4.96 -0.81 0.27; Co -1.37 -0.65 4.86; Co 1.34 -3.21 3.97; Si -2.70 -3.97 2.32; Si 2.54 -4.16 2.27; Si -0.04 -2.00 -5.09; Co -4.05 3.68 0.35; Co 3.95 2.63 3.10; Co 3.95 3.14 -2.59; Co 1.29 2.20 -5.09; Si 5.25 1.81 1.43; Si -0.05 3.87 -4.25; Co 3.95 -0.31 -4.31; Si 5.30 2.34 -1.01; Si -0.03 0.51 -5.92; Co -4.01 -2.85 -3.35; Si -0.05 3.54 4.81; Si 5.26 -1.15 -2.63; Co 1.27 1.85 5.61; Si -2.69 -2.00 -5.07; Si 2.61 -2.01 -5.11; Si -0.03 -2.35 5.66; Co 3.94 -0.67 4.67; Si -5.30 -1.48 3.05; Si -2.69 3.87 -4.26; Si 2.61 3.90 -4.28; Si 5.25 1.39 -3.47; Si 2.64 3.51 4.80; Si -0.04 0.20 6.51; Co -4.07 -3.21 3.97; Si -2.72 0.50 -5.92; Si 2.60 0.52 -5.98; Si -2.69 3.54 4.82; Si 5.26 -3.60 -1.63; Si 2.64 -2.33 5.63; Si -5.29 0.99 3.91; Si -2.71 -2.36 5.65; Co -4.03 2.21 -5.10; Si 2.62 0.16 6.41; Co 1.27 -1.17 -6.81; Si -2.70 0.19 6.51; Si -5.28 -4.16 2.28; Co -1.37 -3.68 -5.93; Co -4.01 1.85 5.62; Si -0.04 3.03 -6.76; Co 1.30 -1.49 7.32; Si 5.29 -2.01 -5.09; Co -1.36 -4.03 6.50; Co -1.38 1.31 -7.58; Si -0.02 2.71 7.35; Si 5.30 3.91 -4.27; Si 2.63 3.04 -6.77; Si -2.70 3.03 -6.79; Si 5.26 3.50 4.80; Co -4.02 -1.19 -6.78; Si 5.28 0.53 -5.98; Co 3.96 -3.68 -5.95; Si 5.26 -2.34 5.63; Si -0.05 -2.86 -7.63; Si 2.61 2.70 7.29; Si -2.70 2.70 7.35; Si 5.27 0.16 6.41; Co -1.37 1.02 8.21; Co -4.04 -1.51 7.31; Si -0.07 -0.37 -8.48; Si 2.63 -2.84 -7.61; Si -2.69 -2.86 -7.63; Co 3.96 -4.02 6.47; Co 3.92 1.35 -7.68; Si -0.04 -3.16 8.17; Si -2.69 -0.38 -8.46; Si 2.56 -0.32 -8.51; Si 0.01 -0.62 9.00; Co 3.93 1.00 8.09; Si 2.63 -3.18 8.11; Si 5.27 3.03 -6.80; Si -2.68 -3.16 8.18; Si 0.01 2.16 -9.12; Si 2.65 -0.69 8.97; Co 1.32 3.88 -8.45; Si 5.30 2.70 7.31; Si -2.77 -0.63 8.99; Si 5.27 -2.85 -7.64; Co -1.36 -2.08 -9.41; Co 1.34 3.59 9.04; Si -2.71 2.12 -9.25; Si 2.58 2.15 -9.34; Si 0.05 1.84 9.78; Si 5.28 -0.34 -8.46; Co -4.02 3.87 -8.49; Si 5.30 -3.21 8.14; Co -1.37 -2.24 9.92; Co 3.93 -2.00 -9.32; Si 2.66 1.86 9.79; Co 1.15 0.55 -10.29; Si 5.23 -0.71 8.95; Si -2.72 1.79 9.94; Co -4.01 3.57 9.06; Co 1.40 0.20 10.73; Si -0.04 -3.82 -10.14; Co 3.95 -2.49 9.84; Si 5.31 2.14 -9.31; Co -4.05 0.47 -10.15; Si 0.04 -1.35 -10.95; Si 2.56 -3.62 -10.16; Si -2.64 -3.81 -10.15; Si 5.26 1.87 9.72; Co -1.21 2.65 -10.91; Si -0.02 -3.95 10.63; Si 2.62 -1.15 -10.98; Si -2.74 -1.17 -10.97; Co -4.23 0.18 10.66; Si 0.05 -1.51 11.46; Si -2.65 -3.95 10.66; Si 2.57 -1.67 11.39; Co -1.23 2.71 11.42; Si -2.74 -1.32 11.47; Si 2.67 -4.15 10.86; Si -5.26 -3.60 -10.17; Si 5.25 -1.19 -10.97; Si 4.01 3.11 -11.16; Si -0.30 0.78 -12.32; Si 2.19 1.45 -12.19; Co 4.03 2.43 11.58; Co 1.34 -3.01 -12.06; Si 0.57 3.29 -12.14; Co -2.64 0.94 -12.30; Si -5.28 -1.68 11.40; Si 5.31 -4.14 10.85; Co 3.93 -0.12 12.25; Si -3.02 3.22 -12.12; Co -3.95 -3.07 -12.09; Si -4.88 1.29 -12.15"}, "run_times": ["relaxations with the learned potential PET-MAD, which propose the guest's sites, 3 runs (96 to 174 atoms): 59 to 1,286 s each on 16 vCPUs (AMD EPYC).", "r²SCAN relaxation, 14 runs (96 to 174 atoms): 70 to 688 s each on 8 vCPUs (AMD EPYC, Intel Xeon).", "r²SCAN single point, with a search for lower electronic states, in the DFT code, 2 runs (96 atoms): 358 to 477 s each on 8 vCPUs (AMD EPYC).", "PBEsol stresses of the perfect crystal, for its lattice, in the DFT code (3 atoms): 6 s on 16 vCPUs (AMD EPYC).", "PBEsol single point, with a search for lower electronic states, in the DFT code, 2 runs (96 atoms): 156 to 176 s each on 8 vCPUs (AMD EPYC).", "RPBE stresses of the perfect crystal, for its lattice, in the DFT code (3 atoms): 6 s on 16 vCPUs (AMD EPYC).", "RPBE single point, with a search for lower electronic states, in the DFT code, 2 runs (96 atoms): 163 to 171 s each on 8 vCPUs (AMD EPYC).", "r²SCAN single point, with a search for lower electronic states, in the DFT code, 4 runs (174 atoms): 43 to 143 s each on one H200.", "r²SCAN single point, with a search for lower electronic states, in the DFT code, 7 runs (174 atoms): 596 to 836 s each on 16 vCPUs (AMD EPYC).", "PBEsol single point, with a search for lower electronic states, in the DFT code, 3 runs (174 atoms): 18 to 36 s each on one H200.", "PBEsol single point, with a search for lower electronic states, in the DFT code, 2 runs (174 atoms): 22 to 47 s each on one H100.", "RPBE single point, with a search for lower electronic states, in the DFT code, 3 runs (174 atoms): 19 to 45 s each on one H200.", "RPBE single point, with a search for lower electronic states, in the DFT code, 2 runs (174 atoms): 25 to 54 s each on one H100.", "r²SCAN relaxation, 3 runs (174 atoms): 28 to 51 s each on one H200.", "r²SCAN relaxation, 4 runs (174 atoms): 1,256 to 1,645 s each on 16 vCPUs (AMD EPYC, Intel Xeon)."]}